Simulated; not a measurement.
{"formula": "Hg2TeSe", "space_group": "I-42d", "property": "plasma frequency and Fermi velocity", "method": {"name": "r²SCAN+rVV10", "program": "The DFT code and BoltzTraP2 26.3.1", "known_error": "In our tests on 28 metals, its plasma frequencies missed the measured ones by 13% in the median and were mostly too high, most of all in the magnets Fe and FeSn, at 1.7 and 2.6 times the measured."}, "caution": "Some of these results are doubtful; see the notes after them.", "values": {"plasma_frequency_eV": null, "rms_fermi_velocity_1e5_m_per_s": null, "resistivity_times_mean_free_path_1e-16_ohm_m2": null}, "structure": {"cell": {"a": 6.335, "c": 12.662}, "sites": [["Hg", "8d", 0.2696, 0.25, 0.125], ["Te", "4a", 0, 0, 0], ["Se", "4b", 0, 0, 0.5]], "relaxed_in": "r²SCAN+rVV10", "starting_structure": "a calculated one from the Alexandria database"}, "ground_state": {"method": "r²SCAN+rVV10", "program": "dft", "energy_above_hull_meV_per_atom": 17, "magnetic_order": "none"}, "notes_on_the_results": {"notes": ["BoltzTraP2 interpolated the bands from 3848 irreducible k-points. The sums over the Fermi surface are at 300 K, without spin–orbit coupling. The plasma frequency is Drude's, unscreened. All electrons are taken to have one mean free path λ, which isn't calculated. Correlations that make electrons heavier are left out. The figures below failed a check, so they are only a guide, and aren't given as values.", "The plasma frequency is 0.20 eV in the ab plane and 0.22 along c, with a root mean square of 0.20. The root-mean-square velocity is 3.45 × 10⁵ m/s. On their own k-mesh, these sums have 0.004 states per eV and atom at the Fermi level.", "The resistivity times λ is 5300 × 10⁻¹⁶ Ω m² in the ab plane and 4500 along c, with a harmonic mean of 5000. A product of over 999 isn't given as a value, since it is only rough, and the k-mesh's noise can make it far too low.", "With under 0.02 states per eV and atom at the Fermi level the sums are unsure, since the k-meshes may miss or misjudge such small pockets of carriers. The valence and conduction bands overlap by next to nothing, if at all, so the number of carriers depends strongly on the temperature.", "A plasma frequency under 0.2 eV may be mostly the k-mesh's noise.", "The remaining notes are on the crystal's structure and ground state.", "The ground state's bands, in r²SCAN+rVV10, touch or overlap only slightly, and that functional can close a real gap."]}, "run_times": {"this_property": ["r²SCAN+rVV10 single point with band energies (8 atoms, 200 k-points, bands at 38 k-points): 17 s on 4 vCPUs (AMD EPYC).", "r²SCAN+rVV10 single point with band energies, 11 runs (8 atoms, 200 k-points): from 14 s (bands at 89 k-points) to 2.0 min (bands at 1,924 k-points) on 16 vCPUs (AMD EPYC), summing to 7.6 min.", "BoltzTraP2, band interpolation and Boltzmann transport, 5 runs (8 atoms, 3 bands): from 2 s (38 irreducible k-points) to 17 s (1,352 irreducible k-points) on 4 vCPUs (AMD EPYC), summing to 26 s.", "BoltzTraP2, band interpolation and Boltzmann transport (8 atoms, 3 bands, 3,848 irreducible k-points): 70 s on 32 vCPUs (AMD EPYC).", "Together these used 2.7 vCPU-hours."]}}